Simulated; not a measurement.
{"material": "amorphous SiO₂/largely crystalline HfO₂ with an oxide layer of 50% Cs and 50% Sc", "family": "dipole layers between amorphous silica and largely crystalline hafnia", "design": {"dopant": "Cs", "codopant": "Sc", "share": 50}, "added_cations_1e14_per_cm2": {"Cs": 3.63, "Sc": 3.63}, "method": "Learned potentials made this structure. NEP89 quenched the two films, and PET-MAD relaxed them, and then, with every mass set to 25 u, melted the middle of the stack at 5000 K, held it at 3200 K for 4.5 ps, cooled it to 1400 K in 9 ps and then to 100 K, and relaxed it. r²SCAN at 500 eV (PAW, Γ point, dipole correction) then relaxed it for up to 12 steps, towards 0.12 eV/Å. Atoms tagged 0 stayed where the potentials put them, and those tagged 2 moved as one body. The undoped stacks' and crystalline oxides' values were calculated beforehand in the DFT code, with the same PAW files. A threshold shift is the vacuum step of a blank, which is the same stack with a layer of HfO₂, less this stack's.", "check_against_measurements": "This method missed its check: for six elements, differences between mean shifts were 0.32 V off, where 0.25 was allowed and predicting no change gives 0.44. That supports a large change's direction, and not its size. The other quantities are unchecked. No measured shift was compared for Cs. Measured with Sc alone, in other stacks: −0.05 V for a whole film of its oxide, with fixed charge taken out (Adachi et al., ECS Transactions 11(4), 157, 2007).", "limits": "There is no silicon channel, gate metal or fixed charge, and the layer was put at the interface by hand. The potentials have no explicit long-range electrostatics. PET-MAD's energies favour large dipoles more than r²SCAN's do, so it probably exaggerates differences between layers. The slab's free faces can set its gap. The melt's height is fixed by an assumed volume for each oxide, which the added thickness mostly repeats.", "note": "This is one small glass. Its step scatters from glass to glass by 0.6 to 1.2 V, depending on the layer, so only the mean of many is a prediction. A state's shares are as the DFT code divides it among the atoms, and another division would give other shares.", "zero_of_the_shifts": "The blank only adds HfO₂ to HfO₂, which should shift nothing, yet its vacuum step lies 0.26 ± 0.05 V from that of the stack with no layer, for an unknown cause. So the zero of these shifts is unsure by about that much, and those from the blank were mostly more negative than the measured ones.", "threshold_shift_of_all_cells_V": {"mean": -1.004, "standard_error": 0.094, "cells": 127, "mean_from_the_stack_with_no_layer": -0.738}, "r2SCAN": {"vacuum_step_hafnia_less_silica_eV": 0.89, "slab_gap_eV": 3.152, "highest_filled_state_shares": {"O": 0.96, "Si": 0.0, "Hf": 0.04, "Sc": 0.0, "Cs": 0.0}, "lowest_empty_state_shares": {"O": 0.69, "Si": 0.23, "Hf": 0.01, "Sc": 0.0, "Cs": 0.06}, "threshold_shift_V": -2.18, "largest_force_left_eV_per_angstrom": 0.101, "dopants": {"Cs": {"effective_coordination_number": 6.27, "oxygen_bond_angstrom": 3.181, "share_of_its_oxygens_on_Si": 0.48, "share_of_its_oxygens_on_Hf": 0.56}, "Sc": {"effective_coordination_number": 4.85, "oxygen_bond_angstrom": 2.073, "share_of_its_oxygens_on_Si": 0.0, "share_of_its_oxygens_on_Hf": 1.0}}, "Si_O_Si_bridges": 47, "oxygens_on_one_Si": 2, "O_O_bonds": 0}, "structure_from_the_learned_potentials": {"cell_angstrom": [10.5, 10.5, 30.0], "elements": "O Si O Si O O O Si Si Si Si O O O O O O O Si O O O O O O O O Si Si O O O Si Si Si Si O O O O O Si O Si Si O O Si O O O Si Si Si O O Si O O O O O O O O O O Si Si O O Si O O O Hf Hf O O O O Hf Hf O O Hf O O O Hf Hf O Hf O O O O O O Hf Hf Hf O Hf Hf O O O O O O O O O Hf Hf Hf O O O O Hf Hf O O O Hf O O Hf O Hf Hf O Hf O O O O Hf O O O O Sc O O Cs O O Cs Sc Sc O Cs O O O Cs Sc", "tags": "0001110010001000011100110010001011000011000011100001111111001111101111101221112211222212211111211122221112111111111222212222221111212121221222221111111111111111", "positions_angstrom": [[5.39, 8.342, 5.979], [2.246, 3.444, 6.063], [2.34, 6.485, 8.047], [3.601, 8.898, 11.15], [9.046, 5.187, 10.846], [6.483, 9.118, 12.935], [1.194, 2.421, 5.345], [0.856, 8.887, 6.561], [7.702, 4.525, 10.206], [4.861, 2.137, 6.677], [2.404, 6.354, 6.418], [0.125, 1.775, 7.67], [9.709, 9.441, 10.507], [1.341, 10.381, 6.124], [5.27, 7.155, 8.295], [6.27, 3.005, 6.689], [5.158, 4.375, 8.538], [3.05, 3.856, 9.876], [1.952, 1.128, 11.238], [5.732, 6.537, 12.833], [3.773, 2.955, 5.77], [7.704, 4.504, 8.573], [8.729, 0.005, 12.743], [3.811, 4.928, 12.072], [3.962, 6.274, 6.049], [1.108, 8.76, 8.159], [2.493, 8.015, 10.323], [6.443, 4.4, 7.542], [5.823, 9.786, 6.593], [7.312, 9.922, 6.004], [7.31, 10.398, 10.571], [1.628, 7.661, 5.823], [5.449, 5.168, 12.112], [6.3, 2.593, 11.702], [0.986, 2.712, 8.65], [5.941, 8.342, 9.15], [6.418, 5.698, 6.55], [5.719, 9.681, 8.221], [3.094, 10.462, 11.181], [0.111, 8.635, 12.966], [4.353, 1.982, 8.229], [0.433, 1.247, 6.167], [5.031, 0.62, 6.119], [8.786, 10.09, 6.556], [10.109, 9.8, 12.086], [5.048, 8.63, 10.464], [3.936, 8.462, 12.709], [1.553, 7.498, 9.06], [9.752, 8.802, 6.294], [9.444, 0.815, 5.705], [1.853, 4.984, 5.728], [2.645, 3.992, 11.422], [0.082, 5.144, 10.322], [5.377, 8.002, 13.463], [0.641, 0.611, 12.01], [2.489, 2.488, 12.067], [7.209, 10.36, 12.199], [5.106, 2.559, 10.622], [0.121, 3.906, 9.298], [8.699, 10.322, 8.172], [7.548, 8.184, 9.378], [6.34, 5.265, 10.739], [5.985, 3.776, 12.803], [0.381, 6.602, 9.725], [1.562, 1.679, 9.773], [2.088, 3.343, 7.662], [1.189, 4.756, 11.499], [8.382, 9.603, 9.598], [4.404, 3.179, 9.29], [7.651, 3.023, 10.894], [6.411, 1.242, 12.567], [5.295, 6.881, 6.693], [10.458, 5.982, 18.454], [7.759, 0.579, 24.651], [7.431, 9.329, 22.837], [6.062, 6.091, 16.549], [1.665, 6.255, 17.312], [5.034, 5.504, 19.256], [10.2, 0.584, 24.6], [4.902, 9.335, 22.641], [3.44, 5.4, 16.826], [10.286, 5.939, 20.478], [1.069, 4.079, 23.126], [2.508, 4.078, 24.652], [4.95, 7.584, 24.599], [8.905, 5.829, 24.226], [7.83, 6.105, 15.715], [7.759, 4.079, 24.655], [2.182, 2.329, 22.838], [9.056, 2.321, 20.522], [7.137, 5.702, 20.146], [3.588, 10.12, 16.947], [4.032, 4.029, 18.242], [3.667, 3.186, 20.234], [2.509, 0.578, 24.652], [8.8, 4.421, 20.472], [8.847, 0.099, 20.528], [2.149, 3.265, 18.161], [7.431, 2.33, 22.839], [3.654, 5.828, 24.227], [3.654, 9.328, 24.226], [6.319, 4.08, 23.127], [0.777, 7.672, 20.997], [4.441, 7.47, 19.399], [7.018, 9.382, 20.227], [2.181, 9.329, 22.838], [1.334, 7.948, 16.315], [6.138, 7.492, 20.802], [6.233, 0.587, 21.05], [0.942, 4.181, 20.988], [5.7, 4.047, 16.683], [7.391, 5.594, 18.167], [4.997, 9.425, 19.439], [8.626, 7.124, 20.378], [5.479, 2.348, 20.464], [1.068, 0.579, 23.127], [8.905, 2.33, 24.228], [10.2, 4.084, 24.596], [10.154, 2.336, 22.642], [0.498, 4.718, 16.285], [7.76, 7.579, 24.652], [1.069, 7.579, 23.124], [8.904, 9.329, 24.227], [2.509, 7.578, 24.65], [10.153, 9.338, 22.64], [10.153, 5.838, 22.641], [1.691, 9.837, 16.97], [6.314, 4.028, 21.057], [10.386, 2.302, 19.138], [0.088, 9.566, 20.475], [2.181, 5.828, 22.838], [6.925, 2.488, 17.378], [6.319, 7.579, 23.126], [2.598, 7.072, 18.894], [6.318, 0.578, 23.126], [5.112, 2.289, 18.426], [7.432, 5.828, 22.84], [10.2, 7.584, 24.597], [5.37, 7.631, 17.644], [3.654, 2.328, 24.228], [4.904, 2.335, 22.644], [4.949, 4.083, 24.599], [4.95, 0.581, 24.598], [4.903, 5.838, 22.642], [1.774, 2.606, 20.176], [7.369, 9.464, 18.369], [0.75, 9.654, 18.643], [9.564, 2.92, 13.762], [0.912, 1.049, 16.254], [5.401, 7.74, 15.026], [8.768, 9.051, 15.631], [9.075, 5.214, 17.008], [5.523, 9.755, 17.488], [1.124, 0.675, 21.007], [1.795, 6.676, 13.781], [7.443, 2.28, 19.355], [6.492, 0.856, 16.457], [8.79, 3.191, 16.838], [3.954, 1.849, 14.973], [0.43, 2.76, 17.201]]}, "structure_after_r2SCAN": {"cell_angstrom": [10.5, 10.5, 30.0], "elements": "O Si O Si O O O Si Si Si Si O O O O O O O Si O O O O O O O O Si Si O O O Si Si Si Si O O O O O Si O Si Si O O Si O O O Si Si Si O O Si O O O O O O O O O O Si Si O O Si O O O Hf Hf O O O O Hf Hf O O Hf O O O Hf Hf O Hf O O O O O O Hf Hf Hf O Hf Hf O O O O O O O O O Hf Hf Hf O O O O Hf Hf O O O Hf O O Hf O Hf Hf O Hf O O O O Hf O O O O Sc O O Cs O O Cs Sc Sc O Cs O O O Cs Sc", "tags": "0001110010001000011100110010001011000011000011100001111111001111101111101221112211222212211111211122221112111111111222212222221111212121221222221111111111111111", "positions_angstrom": [[5.39, 8.342, 5.979], [2.246, 3.444, 6.063], [2.34, 6.485, 8.047], [3.564, 8.929, 11.101], [9.051, 5.225, 10.83], [6.391, 9.184, 12.9], [1.194, 2.421, 5.345], [0.856, 8.887, 6.561], [7.697, 4.577, 10.214], [4.861, 2.137, 6.677], [2.404, 6.354, 6.418], [0.125, 1.775, 7.67], [9.735, 9.478, 10.461], [1.341, 10.381, 6.124], [5.27, 7.155, 8.295], [6.27, 3.005, 6.689], [5.158, 4.375, 8.538], [3.077, 3.884, 9.879], [1.945, 1.167, 11.246], [5.701, 6.588, 12.958], [3.773, 2.955, 5.77], [7.704, 4.504, 8.573], [8.771, -0.139, 12.767], [3.824, 4.968, 12.088], [3.962, 6.274, 6.049], [1.108, 8.76, 8.159], [2.499, 8.022, 10.27], [6.443, 4.4, 7.542], [5.823, 9.786, 6.593], [7.312, 9.922, 6.004], [7.331, 10.421, 10.582], [1.628, 7.661, 5.823], [5.459, 5.251, 12.148], [6.323, 2.627, 11.718], [0.986, 2.712, 8.65], [5.941, 8.342, 9.15], [6.418, 5.698, 6.55], [5.719, 9.681, 8.221], [3.075, 10.493, 11.124], [0.368, 8.591, 12.716], [4.353, 1.982, 8.229], [0.433, 1.247, 6.167], [5.031, 0.62, 6.119], [8.786, 10.09, 6.556], [10.177, 9.788, 12.043], [5.025, 8.644, 10.434], [3.856, 8.456, 12.626], [1.553, 7.498, 9.06], [9.752, 8.802, 6.294], [9.444, 0.815, 5.705], [1.853, 4.984, 5.728], [2.656, 4.039, 11.423], [0.091, 5.158, 10.323], [5.262, 8.111, 13.439], [0.613, 0.673, 11.984], [2.502, 2.531, 12.052], [7.252, 10.361, 12.216], [5.123, 2.556, 10.638], [0.121, 3.906, 9.298], [8.699, 10.322, 8.172], [7.546, 8.203, 9.375], [6.36, 5.36, 10.772], [6.009, 3.837, 12.798], [0.366, 6.598, 9.674], [1.587, 1.704, 9.76], [2.088, 3.343, 7.662], [1.211, 4.816, 11.49], [8.388, 9.62, 9.61], [4.415, 3.174, 9.308], [7.643, 3.078, 10.878], [6.546, 1.3, 12.59], [5.295, 6.881, 6.693], [10.143, 7.516, 18.62], [7.41, 2.151, 24.808], [7.082, 10.901, 22.994], [5.76, 7.454, 16.862], [1.322, 7.792, 17.492], [4.801, 7.044, 19.132], [9.851, 2.156, 24.757], [4.554, 10.908, 22.798], [2.987, 6.759, 17.038], [9.972, 7.493, 20.659], [0.72, 5.651, 23.283], [2.16, 5.65, 24.809], [4.601, 9.156, 24.756], [8.556, 7.401, 24.383], [7.545, 7.595, 16.019], [7.41, 5.651, 24.812], [1.833, 3.901, 22.995], [8.741, 3.887, 20.738], [6.851, 7.219, 20.331], [3.268, 11.628, 17.077], [3.69, 5.395, 18.366], [3.364, 4.801, 20.352], [2.16, 2.15, 24.809], [8.49, 5.963, 20.746], [8.52, 1.654, 20.712], [1.902, 4.438, 18.279], [7.082, 3.903, 22.996], [3.305, 7.401, 24.384], [3.306, 10.9, 24.383], [5.97, 5.653, 23.284], [0.451, 9.228, 21.142], [4.188, 8.994, 19.431], [6.688, 10.928, 20.452], [1.832, 10.901, 22.995], [1.016, 9.424, 16.398], [5.794, 9.003, 20.909], [5.89, 2.132, 21.212], [0.648, 5.744, 21.123], [5.349, 5.411, 16.853], [7.193, 6.871, 18.406], [4.667, 10.945, 19.611], [8.306, 8.68, 20.506], [5.162, 3.9, 20.648], [0.719, 2.151, 23.284], [8.556, 3.902, 24.385], [9.851, 5.657, 24.753], [9.805, 3.908, 22.799], [0.233, 6.091, 16.566], [7.411, 9.151, 24.808], [0.72, 9.152, 23.281], [8.556, 10.901, 24.384], [2.16, 9.15, 24.807], [9.804, 10.91, 22.797], [9.804, 7.41, 22.798], [1.373, 11.273, 17.115], [5.934, 5.618, 21.209], [10.054, 3.894, 19.331], [-0.245, 11.118, 20.638], [1.832, 7.4, 22.994], [6.633, 3.966, 17.586], [5.97, 9.151, 23.283], [2.318, 8.681, 18.976], [5.969, 2.151, 23.282], [4.796, 3.638, 18.616], [7.083, 7.4, 22.997], [9.851, 9.156, 24.754], [5.108, 9.244, 17.633], [3.305, 3.9, 24.385], [4.555, 3.907, 22.8], [4.6, 5.655, 24.756], [4.601, 2.153, 24.755], [4.554, 7.41, 22.799], [1.461, 4.116, 20.351], [7.047, 11.086, 18.599], [0.359, 11.177, 18.762], [8.999, 3.228, 14.206], [0.528, 2.414, 16.315], [5.0, 8.068, 14.989], [8.476, 10.365, 16.266], [8.806, 6.606, 17.187], [5.192, 11.403, 17.734], [0.8, 2.223, 21.15], [1.818, 6.853, 14.115], [7.116, 3.866, 19.578], [6.23, 2.366, 16.577], [8.49, 4.565, 16.964], [3.67, 3.259, 15.196], [0.125, 4.153, 17.38]]}, "run_times": ["melt and quench of 2 cells with the learned potential PET-MAD, 64 runs (160 atoms): 2,066 to 4,854 s each on 4 vCPUs (AMD EPYC, Intel Xeon).", "r²SCAN relaxation, 127 runs (160 atoms): 124 to 1,353 s each on 16 vCPUs (AMD EPYC, Intel Xeon).", "HSE06 single point, 4 runs (160 atoms): 469 to 1,361 s each on 16 vCPUs (AMD EPYC, Intel Xeon)."]}